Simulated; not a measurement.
{"formula": "Pb2O(CO3)", "space_group": "P2_12_12_1", "property": "large polarons", "method": {"name": "r²SCAN, by Fröhlich's model and Feynman's solution of it, from the band masses, the Born charges and the vibrations at Γ", "program": "dft", "known_error": "In our tests on six simple semiconductors and halides, the electrons' coupling lay within 20% of the value that follows from measurements in five (listed by Devreese, arXiv:cond-mat/0004497) and was half of it in CuCl (whose measured phonon we took from memory), and holes, edges of d or f bands and compounds of Pb, Bi or Po weren't tested."}, "notes": ["Spin–orbit coupling is left out. Where an edge is made of the levels of Pb, other than s levels, it can change that carrier's mass severalfold, and the other values change with the mass.", "Masses are in electron masses, at the polar phonons' energy from each band edge, and α is the Fröhlich coupling. The model leaves out short-range forces, which can trap a carrier whatever its α.", "Here k is in the reciprocal vectors of the cell that is given.", "The remaining notes are on the crystal's structure and ground state.", "The gap in r²SCAN is typically 20 to 30% too narrow, by our tests.", "With spin–orbit coupling a gap in r²SCAN is usually too narrow, so it needn't be nearer the real one than the gap without."], "caution": "Some of these results are doubtful; see the notes after them.", "values": {"electron_frohlich_coupling": null, "electron_polaron_binding_meV": null, "electron_polaron_mass_m_e": null, "hole_frohlich_coupling": 7.12, "hole_polaron_binding_meV": null, "hole_polaron_mass_m_e": null, "mean_longitudinal_polar_phonon_meV": 36}, "structure": {"cell": {"a": 5.154, "b": 9.412, "c": 9.29}, "sites": [["Pb", "4a", 0.0116, 0.0479, 0.0745], ["Pb", "4a", 0.0454, 0.2393, 0.6536], ["C", "4a", 0.0093, 0.5037, 0.1069], ["O", "4a", 0.0159, 0.4933, 0.9676], ["O", "4a", 0.0429, 0.8172, 0.0683], ["O", "4a", 0.2072, 0.9997, 0.3264], ["O", "4a", 0.2237, 0.517, 0.1768]], "relaxed_in": "r²SCAN", "starting_structure": "a measured one from the Crystallography Open Database"}, "ground_state": {"method": "r²SCAN", "program": "dft", "energy_above_hull_meV_per_atom": 0, "magnetic_order": "none"}, "notes_on_the_results": {"notes": ["ε∞ is 4.08 and ε₀ is 17.9, and 1/ε∞ − 1/ε₀, as a mean over directions, is 0.188. The longitudinal polar modes that screen most lie between 21 and 63 meV.", "Electrons, at a point near k = (0, 0.37, 0): the conductivity mass is 0.77, and α uses ⟨√m⟩² = 0.85. Summed over the polar modes, α is 3.52, and with a mean phonon of 37 meV the length √(ħ/2mω) is 11.0 Å. The polaron is bound by 136 meV, and its mass is 1.9. With the band's anisotropy, the coupling is taken to add to the polaron's mass as α = 3.92 would in a round band. By direction and band, the masses run from about 0.53 to 2.1 or more, so one mass stands for them only roughly. None of these numbers for the electrons counts as a value, since in r²SCAN another valley at a point near k = (0.42, 0.33, 0.41), or a flat stretch of the band, lies within 0.05 eV of their edge, and the model leaves that out.", "Holes, at Γ: the conductivity mass is 3.4, and α uses ⟨√m⟩² = 3.5. Summed over the polar modes, α is 7.12, and with a mean phonon of 36 meV the length √(ħ/2mω) is 5.5 Å. The polaron is bound by 302 meV, and its mass is 56. The polaron's binding and mass count as no value, since so strongly coupled a carrier may well trap itself and hop, which a large polaron's model doesn't describe."]}, "run_times": {"this_property": ["r²SCAN DFPT Γ-point phonons, permittivity and Born charges with their ground state (28 atoms, 24 k-points, further k-points of its own for the field's response): 75 s on 16 vCPUs (AMD EPYC).", "r²SCAN single point with band energies, 4 runs (28 atoms, 24 k-points): from 8 s (bands at 17 k-points) to 40 s (bands at 98 k-points) on 16 vCPUs (AMD EPYC), summing to 76 s.", "Together these used 40 vCPU-minutes."]}}